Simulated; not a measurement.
{"formula": "CuZr2S4", "space_group": "Fd-3m", "property": "phonon-limited electrical resistivity", "method": {"name": "Harmonic phonons and their coupling to the electrons by linear response in r²SCAN, without spin–orbit coupling, and then the Boltzmann equation, whose result our own script scales to the converged plasma energy", "program": "dft", "known_error": "In our tests it gave 0.35 to 1.6 times the measured resistivities of 37 compounds, and typically 0.85 times."}, "notes": ["The mesh of phonons stands for a supercell 15 Å wide. The electrons' smearing of 0.4 eV, with which the phonons were calculated, can hide a weak charge-density wave. For the sums over the Fermi surface, the phonons and their coupling were interpolated onto a much denser mesh.", "The wire is a square one along an edge of the cubic cell, whose walls scatter every electron diffusely. Wires in other directions may differ: in our two tests on cubic metals, they gave up to 7% more in NiAl, and about twice as much in ReO₃.", "In our tests on 20 superconductors, λ in r²SCAN was typically 1.5 times the value inferred from experiment."], "caution": "Some of these results are doubtful; see the notes after them.", "values": {"resistivity_300K_microohm_cm": 63, "resistivity_rise_300K_percent_per_K": 0.37, "resistivity_77K_microohm_cm": 9.4, "resistivity_of_8nm_wire_along_best_of_three_axes_300K_microohm_cm": 82, "current_weighted_mean_free_path_300K_nm": 3.6, "drude_lifetime_300K_fs": 7.5, "electronic_thermal_conductivity_by_wiedemann_franz_300K_W_per_m_K": 12, "plasma_energy_eV": 3.2, "root_mean_square_fermi_speed_1e6_m_per_s": 0.45, "states_of_both_spins_at_fermi_level_per_eV_per_atom": 0.39, "electron_phonon_coupling_lambda": 0.49, "transport_electron_phonon_coupling": 0.58, "phonon_energy_below_which_half_of_the_transport_coupling_lies_meV": 16, "phonon_energy_below_which_half_of_the_resistivity_at_77K_lies_meV": 12}, "structure": {"origin_choice": 2, "cell": {"a": 10.405}, "sites": [["Cu", "8a", 0.125, 0.125, 0.125], ["Zr", "16d", 0.5, 0.5, 0.5], ["S", "32e", 0.2514, 0.2514, 0.2514]], "relaxed_in": "r²SCAN", "starting_structure": "a calculated one from the Materials Project"}, "ground_state": {"method": "r²SCAN", "program": "dft", "energy_above_hull_meV_per_atom": 0, "magnetic_order": "none"}, "notes_on_the_results": {"notes": ["In μΩ cm, the resistivity is 1207 times the transport coupling, λ_tr, over the square of the plasma energy in eV, times 0.94 for how fully 300 K excites the phonons, and times 0.99 for the rest: the current favours the states that scatter least, and the bands change within kT of the Fermi level. The rise with temperature and the value at 77 K are by Ziman's formula, which at 77 K lay 10 to 80% above the full Boltzmann equation in our tests.", "The mean free path isn't scaled to the converged plasma energy, and its convergence with the mesh for the Fermi surface wasn't checked. With an eighth of the points on the mesh for the Fermi surface, the resistivity comes out 1% lower, and the wire's differs by 1%. The full mesh's density of states is within 3% of the converged one. The phonons' own mesh wasn't refined."]}, "run_times": {"this_property": ["r²SCAN single point, 2 runs (14 atoms): 17 s (3×3×3 k-mesh) and 20 s (7×7×7 k-mesh) on 4 vCPUs (Intel Xeon).", "r²SCAN relaxation (14 atoms, 5×5×5 k-mesh, 3 steps): 25 s on 4 vCPUs (Intel Xeon).", "r²SCAN DFPT electron–phonon coupling with its ground state, Boltzmann resistivity and Eliashberg equations (14 atoms, 4×4×4 k-mesh, 2×2×2 q-mesh, 12×12×12 fine k- and q-mesh): 11 min on 16 vCPUs (AMD EPYC).", "Together these used 3.1 vCPU-hours."]}}